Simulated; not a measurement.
{"formula": "SrPd7Sb2P2", "space_group": "C2/m", "property": "orbital make-up of the electronic states", "method": {"name": "r²SCAN, with Löwdin's projections of the states", "program": "our DFT code", "known_error": "In our tests on 61 crystals, our DFT code and VASP agreed within 0.05 eV on a centre and 1 point on a share nine times in ten, but another choice of orbitals often changes a share by 10 to 60% of itself, and typically moves a centre by 0.1 eV, or by 0.3 for an early metal's d and 0.7 for a metal's p."}, "notes": ["Our DFT code projects the states on free atoms' orbitals, made orthogonal by Löwdin's method, and our own script averages over energy, so counts and shares are approximate.", "A shell's centre is the mean energy of the middle 80% of its filled states, over all its element's atoms, and its marks are the means around their 10% and 90% points. Its count includes its share of the bonds, so a formally empty shell has one too.", "Energies are from the Fermi level, and states are counted down to −12 eV, or −17 for Sb 5s, Sb 5p and P 3p. A shell may have gaps between its marks, so its centre is a mean and needn't be a level. Weight in a distant band can pull a mark far out, and the centre too.", "Densities of states are of both spins, and are converged to about 5%, except beside narrow peaks and in dips. Those at the Fermi level are averaged over about 0.1 eV, so beside a steep edge they take in its tail.", "The rest of the states lies in shells that aren't named, such as most elements' outer s, or in no orbital, as between the atoms. Most metals' empty p shells aren't projected on, so their neighbours' counts and shares take in part of that weight.", "The empty d shell of Sr is projected on for the shares, and not for the counts.", "The d shell of Sr is wide enough to take in part of the neighbours' states, so its weight at the Fermi level can be too high.", "These states are calculated without spin–orbit coupling, which would split Sb 5p."], "values": {"filled_shells": {"Pd 4d": {"electrons_per_atom": 9.3, "centre_eV": -3.42, "lower_mark_eV": -5.5, "upper_mark_eV": -1.7}, "Sb 5s": {"electrons_per_atom": 1.7, "centre_eV": -9.65, "lower_mark_eV": -11.2, "upper_mark_eV": -2.1}, "Sb 5p": {"electrons_per_atom": 3.2, "centre_eV": -4.03, "lower_mark_eV": -6.1, "upper_mark_eV": -0.6}, "P 3p": {"electrons_per_atom": 3.8, "centre_eV": -4.31, "lower_mark_eV": -6.5, "upper_mark_eV": -0.7}}, "states_at_the_fermi_level_per_eV_per_atom": 0.44, "mean_states_per_eV_per_atom_in_ranges_from_the_fermi_level": {"−1.5 to 0 eV": 0.44, "−0.3 to 0 eV": 0.44, "0 to 0.3 eV": 0.47, "0 to 1.5 eV": 0.4}, "shares_at_the_fermi_level_percent": {"Pd 4d": 40, "P 3p": 19, "Sb 5p": 19, "Sr 4d": 6, "Sb 5s": 3, "the rest": 13}, "states_at_the_fermi_level_per_eV_per_atom_of_its_element": {"Sr 4d": 0.33, "Pd 4d": 0.3, "Sb 5s": 0.08, "Sb 5p": 0.5, "P 3p": 0.52}}, "structure": {"cell": {"a": 5.982, "b": 5.924, "c": 12.833, "beta": 93.77}, "sites": [["Sr", "2a", 0, 0, 0], ["Pd", "2b", 0, 0.5, 0], ["Pd", "4i", 0.3686, 0, 0.5906], ["Pd", "8j", 0.1304, 0.244, 0.742], ["Sb", "4i", 0.156, 0, 0.4009], ["P", "4i", 0.4007, 0, 0.826]], "relaxed_in": "r²SCAN", "starting_structure": "a calculated one from the Alexandria database"}, "ground_state": {"method": "r²SCAN", "program": "our DFT code", "energy_above_hull_meV_per_atom": 105, "magnetic_order": "none"}, "notes_on_the_results": {"notes": ["Within 1.5 eV of the Fermi level the density of states, per eV and atom and averaged over about 0.1 eV, is highest (0.61) at the lower end of that range. Within 1.5 eV of the Fermi level it is lowest (0.30) at −1.15 eV."]}, "run_times": {"this_property": ["Our DFT code, r²SCAN single point with density of states, 2 runs (12 atoms, 243 k-points, 1,280-point k-mesh for the density of states): 56 to 77 s each on 16 vCPUs (Intel Xeon).", "Of these, the runs added for the analysis of the shells (methods run: r²SCAN) used 15 vCPU-minutes.", "Of these, the runs added for the analysis of the Fermi level (methods run: r²SCAN) used 21 vCPU-minutes.", "A calculation may also rest on runs that weren't added for it."]}}